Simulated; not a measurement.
{"formula": "ZrSnF6", "space_group": "P2/c", "property": "surface energy and band edges", "of": {"face": "(0 0 1)", "termination": "F, with F at 0.37 Å and F at 1.04 Å beneath it as cut"}, "method": {"name": "r²SCAN+rVV10 on a slab, with HSE06 for the band edges that are marked so", "program": "dft", "known_error": "In our tests on ten faces, ionisation energies were on average 0.4 eV off in HSE06 and 0.8 in r²SCAN, and up to 1.1 and 1.7 too low (MgO), and seven faces' affinities 0.3 and 0.4 eV off on average, and up to 0.9 and 1.2; the surface energy is untested."}, "notes": ["Layers, chains or molecules can stay where the learned potential left them, with forces under the limit, so the outer atoms' moves are unsure.", "The cut breaks 5.9 Sn–F (2.34 Å) and 5.9 Zr–F (2.09 Å) bonds per nm², for the two new faces together.", "The slab is bare and stoichiometric. A learned potential (PET-OMat) chose its cut and starting positions, from which r²SCAN+rVV10 relaxed it, with its middle held. A reconstruction may have been missed.", "The values leave out spin–orbit coupling.", "The remaining notes are on the crystal's structure and ground state.", "The gap of a halide in r²SCAN+rVV10 is typically 25 to 35% too narrow, by our tests."], "caution": "Some of these results are doubtful; see the notes after them.", "values": {"surface_energy_J_per_m2": 0.46, "ionisation_energy_eV": 7.92, "electron_affinity_eV": 3.68, "ionisation_energy_hse06_eV": 8.42, "electron_affinity_hse06_eV": 3.39, "gap_at_face_eV": 4.25, "tensile_surface_stress_averaged_over_directions_N_per_m": 0.9, "outer_atoms_move_out_from_slab_middle_A": {"F": 0.36}}, "structure": {"cell": {"a": 6.614, "b": 5.128, "c": 7.319, "beta": 120.01}, "sites": [["Zr", "2e", 0, 0.02, 0.25], ["Sn", "2f", 0.5, 0.5294, 0.25], ["F", "4g", 0.1074, 0.1955, 0.0262], ["F", "4g", 0.2351, 0.3075, 0.4157], ["F", "4g", 0.3083, 0.1689, 0.8099]], "relaxed_in": "r²SCAN+rVV10", "starting_structure": "a measured one from the Crystallography Open Database", "slab": {"atoms": 48, "thickness_A": 19.0, "surface_cell": {"a": 5.13, "b": 6.61, "gamma": 90.0}}}, "ground_state": {"method": "r²SCAN+rVV10", "program": "dft", "energy_above_hull_meV_per_atom": 0, "magnetic_order": "none"}, "notes_on_the_results": {"notes": ["Relaxing moves F atoms by up to 1.6 Å, so the values are of a face that has rearranged, and may no longer end as it was cut.", "The remaining notes are on the crystal's structure and ground state.", "Only estimates put some other structures of this formula higher, so one may still be lower. They rest partly on a stored DFT result in the DFT code's r²SCAN, shifted by a fit to the scale of the DFT code's r²SCAN+rVV10, and partly on a structure that a learned potential relaxed, and DFT didn't."]}, "run_times": {"this_property": ["The learned potential PET-OMat, first guess at the structure, which DFT may not use (16 atoms): 13 s on 4 vCPUs (AMD EPYC).", "The learned potential PET-OMat, screening and relaxations of candidate slabs, 3 runs (at most 128 atoms): from 97 s (1 face) to 12 min (15 faces) on 16 vCPUs, summing to 16 min.", "r²SCAN+rVV10 relaxation in a fixed cell (32 atoms, 9 k-points, cell with vacuum, 7 steps): 71 s on 4 vCPUs (Intel Xeon Platinum 8375C).", "r²SCAN+rVV10 relaxation in a fixed cell, 7 runs (cell with vacuum): from 22 s (48 atoms, 9 k-points, 6 steps) to 56 s (80 atoms, 6 k-points, 9 steps) on 16 vCPUs (AMD EPYC), summing to 4.4 min.", "r²SCAN+rVV10 single point, 11 runs (cell with vacuum): from 10 s (32 atoms, 6 k-points) to 50 s (80 atoms, 12 k-points) on 16 vCPUs (AMD EPYC), summing to 4.0 min.", "r²SCAN+rVV10 single point, 4 runs: from 8 s (16 atoms, 60 k-points) to 40 s (32 atoms, 4 k-points, cell with vacuum) on 4 vCPUs (AMD EPYC), summing to 73 s.", "r²SCAN+rVV10 single point with band energies, 4 runs (cell with vacuum): from 28 s (48 atoms, 12 k-points, bands at 20 k-points) to 77 s (80 atoms, 12 k-points, bands at 20 k-points) on 16 vCPUs (AMD EPYC), summing to 3.6 min.", "r²SCAN+rVV10 single point with band energies, 2 runs (16 atoms, bands at 1 k-point): 9 s (30 k-points) and 10 s (36 k-points) on 4 vCPUs (AMD EPYC).", "HSE06 single point with band energies (16 atoms, 30 k-points, bands at 2 k-points): 18 s on 16 vCPUs (AMD EPYC).", "HSE06 single point, 4 runs (cell with vacuum): from 2.9 min (32 atoms, 4 k-points) to 12 min (48 atoms, 4 k-points) on 16 vCPUs (AMD EPYC), summing to 27 min.", "Together these used 15 vCPU-hours.", "These runs were for 4 cuts of its faces together."]}}